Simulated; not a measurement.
{"formula": "Ba3AuGa", "space_group": "C2/m", "property": "Mössbauer parameters", "of": {"nucleus": "197Au"}, "method": {"name": "r²SCAN", "program": "dft", "known_error": "Those of linear gold(I) were 11 to 38% too small, and those of square-planar gold(III) up to 1.9 mm/s off, most of all where the measured one is near zero. These runs use the DFT code's usual PAW data, as the ground state did."}, "notes": ["The hyperfine field rests on the calculated magnetic order, leaves out its orbital and dipolar parts, which can be as large, and isn't given as a value. It has hardly been tested at this nucleus, and may be several times off.", "Spin–orbit coupling is left out, which can move the gradients at and beside Au. In our tests it moved some heavy elements' by next to nothing, and Bi's in Bi₂Se₃ by over half.", "The gradients are those of the magnetic state, whose order, uneven filling of the orbitals or slight distortion can give a site a gradient or an asymmetry that the structure's symmetry forbids.", "Where the asymmetry is near 1, the signs and Vzz's axis say little.", "The line was fitted to shifts from −1.47 to +2.45 mm/s, so one outside that range may be further off."], "caution": "The crystal's structure or ground state is in some doubt; see the notes after the results.", "structure": {"cell": {"a": 19.775, "b": 4.348, "c": 10.096, "beta": 100.38}, "sites": [["Ba", "4i", 0.0597, 0, 0.3604], ["Ba", "4i", 0.2153, 0, 0.6927], ["Ba", "4i", 0.4012, 0, 0.0483], ["Au", "4i", 0.427, 0, 0.3872], ["Ga", "4i", 0.2291, 0, 0.0439]], "relaxed_in": "r²SCAN", "starting_structure": "a calculated one from the Alexandria database"}, "values": {"sites": {"Au": {"isomer_shift_mm_per_s": null, "quadrupole_splitting_mm_per_s": -1.5, "Vzz_1e21_V_per_m2": -12.6, "asymmetry": 0.88, "Vzz_axis": "along a", "contact_hyperfine_field_T": null}}}, "ground_state": {"method": "r²SCAN", "program": "dft", "energy_above_hull_meV_per_atom": 60, "magnetic_order": "ferromagnetic", "kind_of_order_is_decided_in_this_method": false}, "notes_on_the_results": {"notes": ["The parameters are for atoms at rest. Velocities are for the γ ray of 77.3 keV. The splitting has the sign of eQVzz, for the ground level's tabulated quadrupole moment Q of +547 mb (Stone, IAEA, INDC(NDS)-0833, 2021).", "At Au the isomer shift comes out as +7.27 mm/s.", "At Au the calculation gives a contact hyperfine field of +43.9 T, counted as positive along the crystal's net spin moment.", "The isomer shift is against a source in Pt, from the density at the nucleus by a straight line that is fitted to the measured shifts of 12 sites. It misses those by nearly a fifth of their range, so the shift isn't given as a value.", "The remaining notes are on the crystal's structure and ground state.", "The magnetic order is undecided, since a rougher run with opposed spins, which are slight within the atomic spheres, ended near or below parallel spins and wasn't followed up. DFT often gives a metal weak moments that the real one lacks, so this one's may not be real."]}, "run_times": {"this_property": ["r²SCAN single point with electric field gradients (10 atoms, 1,120 k-points, spin-polarised): 11 min on 16 vCPUs (Intel Xeon).", "r²SCAN single point with electric field gradients on a coarser k-mesh as a check (10 atoms, 540 k-points, spin-polarised): 3.3 min on 16 vCPUs (Intel Xeon).", "Together these used 3.9 vCPU-hours."]}}